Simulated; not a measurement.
{"formula": "Cu2ZnGeS4", "space_group": "I-4", "property": "cell", "units": {"volume": "Å³ per atom", "a": "Å", "c": "Å"}, "notes": ["A calculated cell leaves out zero-point and thermal expansion, unless its method names them.", "The starting structure is a calculated one from the Materials Cloud three-dimensional crystals database, as copied in the data set Massive Atomic Diversity, with 8 atoms in the primitive cell.", "A method without structure_from relaxed the crystal itself. Its time sums all of its runs on this crystal, with any search of magnetic orders. A method with structure_from starts from that ground state, whose runs its time leaves out, and so does one with relaxed_again_from, which then relaxes the crystal by its own method. Runs on elements and free atoms, which many crystals share, are mostly left out too. Machines differ, so like runs' times can differ severalfold. K-points are counted before symmetry."], "calculated": {"the local density approximation": [{"method": "LDA", "program": "our DFT code", "values": {"volume": 17.62, "a": 5.211, "c": 10.378}, "vCPU_hours": 0.074, "longest_run": "Our DFT code, LDA single point with band energies (8 atoms, 144 k-points, bands at 126 k-points): 19 s on 4 vCPUs (AMD EPYC)"}], "GGAs": [{"method": "AM05", "program": "VASP 6.6.1", "values": {"volume": 18.28, "a": 5.278, "c": 10.5}}, {"method": "BLYP", "program": "our DFT code", "values": {"volume": 20.39, "a": 5.479, "c": 10.866}, "vCPU_hours": 0.086, "longest_run": "Our DFT code, BLYP single point with band energies (8 atoms, 128 k-points, bands at 126 k-points): 16 s on 4 vCPUs (AMD EPYC)"}, {"method": "PBE", "program": "VASP 6.6.1", "values": {"volume": 19.15, "a": 5.363, "c": 10.652}}, {"method": "PBE", "program": "our DFT code", "values": {"volume": 19.12, "a": 5.36, "c": 10.648}, "vCPU_hours": 0.056, "longest_run": "Our DFT code, PBE single point (8 atoms, 256 k-points): 12 s on 4 vCPUs (AMD EPYC)"}, {"method": "PBEsol", "program": "our DFT code", "values": {"volume": 18.17, "a": 5.267, "c": 10.481}, "vCPU_hours": 0.08, "longest_run": "Our DFT code, PBEsol relaxation (8 atoms, 128 k-points, 5 steps): 26 s on 4 vCPUs (Intel Xeon)"}, {"method": "PBEsol", "program": "VASP 6.6.1", "values": {"volume": 18.19, "a": 5.268, "c": 10.485}}, {"method": "revPBE", "program": "our DFT code", "values": {"volume": 19.63, "a": 5.41, "c": 10.734}, "vCPU_hours": 0.092, "longest_run": "Our DFT code, revPBE single point (8 atoms, 256 k-points): 25 s on 4 vCPUs (Intel Xeon)"}, {"method": "RPBE", "program": "our DFT code", "values": {"volume": 19.84, "a": 5.43, "c": 10.767}, "vCPU_hours": 0.083, "longest_run": "Our DFT code, RPBE single point (8 atoms, 256 k-points): 18 s on 4 vCPUs (AMD EPYC)"}], "GGAs with dispersion forces": [{"method": "BEEF-vdW", "program": "VASP 6.6.1", "values": {"volume": 19.54, "a": 5.406, "c": 10.699}}, {"method": "optB86b-vdW", "program": "VASP 6.6.1", "values": {"volume": 18.72, "a": 5.324, "c": 10.566}}, {"method": "optB88-vdW", "program": "VASP 6.6.1", "values": {"volume": 19.09, "a": 5.36, "c": 10.631}}, {"method": "PBE+D3", "program": "our DFT code", "values": {"volume": 18.36, "a": 5.288, "c": 10.509}, "vCPU_hours": 0.089, "longest_run": "Our DFT code, PBE+D3 single point with band energies (8 atoms, 144 k-points, bands at 126 k-points): 25 s on 4 vCPUs (AMD EPYC)"}, {"method": "rev-vdW-DF2", "program": "VASP 6.6.1", "values": {"volume": 18.8, "a": 5.332, "c": 10.581}}, {"method": "revPBE+D3", "program": "our DFT code", "values": {"volume": 18.05, "a": 5.258, "c": 10.449}, "vCPU_hours": 0.077, "longest_run": "Our DFT code, revPBE+D3 single point with band energies (8 atoms, 144 k-points, bands at 126 k-points): 20 s on 4 vCPUs (AMD EPYC)"}, {"method": "rVV10", "program": "VASP 6.6.1", "values": {"volume": 19.41, "a": 5.388, "c": 10.697}}, {"method": "vdW-DF-cx", "program": "VASP 6.6.1", "values": {"volume": 18.42, "a": 5.295, "c": 10.515}}, {"method": "vdW-DF2", "program": "VASP 6.6.1", "values": {"volume": 20.98, "a": 5.535, "c": 10.958}}, {"method": "vdW-DF3-opt2", "program": "VASP 6.6.1", "values": {"volume": 18.7, "a": 5.322, "c": 10.564}}], "meta-GGAs": [{"method": "LAK", "program": "VASP 6.6.1", "values": {"volume": 19.46, "a": 5.402, "c": 10.67}}, {"method": "MS2", "program": "VASP 6.6.1", "values": {"volume": 18.48, "a": 5.301, "c": 10.52}}, {"method": "OFR2", "program": "VASP 6.6.1", "values": {"volume": 18.27, "a": 5.28, "c": 10.488}}, {"method": "revTPSS", "program": "VASP 6.6.1", "values": {"volume": 18.66, "a": 5.319, "c": 10.555}}, {"method": "r²SCAN", "program": "our DFT code", "values": {"volume": 18.53, "a": 5.308, "c": 10.526}, "vCPU_hours": 0.048, "longest_run": "Our DFT code, r²SCAN single point (8 atoms, 75 k-points, spin-polarised): 17 s on 4 vCPUs (AMD EPYC)"}, {"method": "r²SCAN", "program": "VASP 6.6.1", "values": {"volume": 18.55, "a": 5.309, "c": 10.533}}, {"method": "r²SCAN", "program": "ABINIT 10.8.3", "values": {"volume": 18.59, "a": 5.312, "c": 10.541}}, {"method": "r²SCAN+D3", "program": "our DFT code", "values": {"volume": 18.22, "a": 5.278, "c": 10.467}, "vCPU_hours": 0.076, "longest_run": "Our DFT code, r²SCAN+D3 single point (8 atoms, 75 k-points, spin-polarised): 22 s on 4 vCPUs (Intel Xeon)"}, {"method": "r²SCAN+D4", "program": "our DFT code", "values": {"volume": 18.3, "a": 5.285, "c": 10.483}, "vCPU_hours": 0.047, "longest_run": "Our DFT code, r²SCAN+D4 single point with band energies (8 atoms, 75 k-points, bands at 80 k-points): 12 s on 4 vCPUs (AMD EPYC)"}, {"method": "r²SCAN+rVV10", "program": "our DFT code", "values": {"volume": 18.31, "a": 5.285, "c": 10.486}, "vCPU_hours": 0.058, "longest_run": "Our DFT code, r²SCAN+rVV10 single point with band energies (8 atoms, 75 k-points, bands at 80 k-points): 16 s on 4 vCPUs (Intel Xeon 6975P-C)"}, {"method": "r²SCAN-L", "program": "VASP 6.6.1", "values": {"volume": 18.7, "a": 5.325, "c": 10.554}}, {"method": "SCAN", "program": "VASP 6.6.1", "values": {"volume": 18.42, "a": 5.295, "c": 10.514}}], "hybrid functionals": [{"method": "B3LYP", "program": "our DFT code", "values": {"volume": 19.86, "a": 5.446, "c": 10.713}, "vCPU_hours": 0.47, "longest_run": "Our DFT code, B3LYP relaxation (8 atoms, 32 k-points, 6 steps): 33 s on 16 vCPUs (AMD EPYC)"}, {"method": "HSE06", "program": "our DFT code", "values": {"volume": 18.93, "a": 5.356, "c": 10.556}, "vCPU_hours": 0.22, "longest_run": "Our DFT code, HSE06 single point with band energies (8 atoms, 5×5×5 k-mesh, bands at 1 k-point): 19 s on 16 vCPUs (AMD EPYC)"}, {"method": "HSE06+D3", "program": "our DFT code", "values": {"volume": 18.14, "a": 5.278, "c": 10.42}, "vCPU_hours": 0.3, "longest_run": "Our DFT code, HSE06 single point with band energies (8 atoms, 5×5×5 k-mesh, bands at 1 k-point): 31 s on 16 vCPUs (AMD EPYC)"}, {"method": "HSEsol", "program": "our DFT code", "values": {"volume": 18.24, "a": 5.284, "c": 10.456}, "vCPU_hours": 0.56, "longest_run": "Our DFT code, HSEsol relaxation (8 atoms, 32 k-points, 4 steps): 70 s on 16 vCPUs (AMD EPYC)"}, {"method": "PBE0", "program": "our DFT code", "values": {"volume": 18.88, "a": 5.352, "c": 10.548}, "vCPU_hours": 0.36, "longest_run": "Our DFT code, r²SCAN single point with band energies (8 atoms, 75 k-points, bands at 80 k-points): 33 s on 4 vCPUs (Intel Xeon)"}, {"method": "r²SCAN0", "program": "our DFT code", "values": {"volume": 18.61, "a": 5.329, "c": 10.484}, "vCPU_hours": 0.5, "longest_run": "Our DFT code, r²SCAN0 single point with band energies (8 atoms, 5×5×5 k-mesh, bands at 1 k-point): 63 s on 16 vCPUs (Intel Xeon)"}, {"method": "r²SCANh", "program": "our DFT code", "values": {"volume": 18.53, "a": 5.312, "c": 10.509}, "vCPU_hours": 0.22, "longest_run": "Our DFT code, r²SCANh single point with band energies (8 atoms, 5×5×5 k-mesh, bands at 1 k-point): 20 s on 16 vCPUs (AMD EPYC)"}]}}